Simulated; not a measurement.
{"formula": "Mg2Ge3O8", "space_group": "C2/m", "property": "point defect", "of": {"defect": "O vacancy", "site": ["O", "8j", 0.1135, 0.2262, 0.8697]}, "method": {"name": "HSE06 supercell at one k-point, with the atoms held where r²SCAN left them after a search in PBEsol, and corrected for its size", "program": "VASP 6.6.1, with our DFT code for the band gap and the permittivities, and pydefect 0.10.1 for the correction", "known_error": "Seven anion vacancies' levels were 0.5 eV from measured ones on average."}, "notes": ["The remaining notes are on the crystal's structure and ground state.", "The gap in r²SCAN is typically 20 to 30% too narrow, by our tests."], "caution": "Some of these results are doubtful; see the notes after them.", "structure": {"cell": {"a": 9.912, "b": 5.691, "c": 4.882, "beta": 102.67}, "sites": [["Mg", "4i", 0.2874, 0, 0.8953], ["Ge", "2a", 0, 0, 0], ["Ge", "4h", 0, 0.2603, 0.5], ["O", "4i", 0.0999, 0, 0.3728], ["O", "4i", 0.3946, 0, 0.5992], ["O", "8j", 0.1135, 0.2262, 0.8697]], "relaxed_in": "r²SCAN", "starting_structure": "a calculated one from the Alexandria database"}, "values": {"host_band_gap_eV": 5.32, "stable_charges": [2, 0], "transition_levels": [{"charges": "+2/0", "above_valence_band_eV": 3.34, "below_conduction_band_eV": 1.98}]}, "ground_state": {"method": "r²SCAN", "program": "our DFT code", "energy_above_hull_meV_per_atom": 37, "magnetic_order": "none"}, "notes_on_the_results": {"notes": ["Charges from +2 to −2 were calculated, in a supercell of 78 atoms whose images lie 9.8 Å apart. There, at one mean-value k-point, away from Γ, VASP relaxed 13 defect structures with PBEsol, and then, with r²SCAN, the best at each charge that the defect held. A relaxation stops, often at its first step in the second functional, once it is predicted to gain under 4 meV more in the first or 8 meV in the second, and that gain is counted. One that runs out of steps may have up to 50 meV left. The size correction (after Kumagai and Oba) uses a static permittivity of 7.5 to 10.8 by axis. Of three sites it is on the one that is lowest at a charge of +2, by 0.35 and 0.46 eV in PBEsol. Its other charges were started only there, and on another site its levels may differ.", "VASP then ran HSE06 on five of the defect's structures and on the perfect cell, with the atoms held. Those are the states that were stable in r²SCAN or might become so, and the hybrid hasn't tested any other charge. The valence-band top is the perfect cell's highest level, moved by r²SCAN's step from its k-point to the true top, and the gap of 5.3 eV is HSE06's by our DFT code.", "As the Fermi level rises through the gap, the defect's charge goes from +2 to 0. (+2/0) lies 3.34 eV above the valence-band top and 1.98 eV below the conduction-band bottom. It takes more than one electron at once (negative U), and there the charge +1 lies 0.14 eV higher. No negative state was found to be stable in the gap (though the crossing (0/−2) lies only 0.01 eV inside the conduction band).", "Counting from the valence-band top, the study from r²SCAN's energies, in the same gap, has (+2/0) at 3.25 eV; (0/−1) at 5.30 eV.", "At a charge of +2, its 2 nearest Ge (at first 1.91 Å away) move about 0.25 Å outwards, and its 2 nearest Mg (at first 2.05 to 2.13 Å away) move by 0.2 to 0.5 Å outwards. At a charge of 0, its 2 nearest Ge (at first 1.91 Å away) move about 0.1 Å inwards, and its 2 nearest Mg (at first 2.05 to 2.13 Å away) move about 0.2 Å outwards.", "HSE06 often makes so wide a gap too narrow, by a few tenths of an eV or, in the widest, by over 2 eV, so levels may lie further from one edge or both than is given, and one just inside the true gap may be missed."]}, "run_times": {"this_property": ["Our DFT code, r²SCAN single point (13 atoms, 64 k-points): 5 s on 4 vCPUs (AMD EPYC 9R45).", "Our DFT code, HSE06 single point with band energies (13 atoms, 48 k-points, bands at 1 k-point): 29 s on 16 vCPUs (AMD EPYC).", "Our DFT code, r²SCAN single point with band energies (13 atoms, 150 k-points, bands at 4 k-points): 8 s on 4 vCPUs (Intel Xeon Platinum 8488C).", "Our DFT code, r²SCAN DFPT Γ-point phonons, permittivity and Born charges with their ground state (13 atoms, 64 k-points, further k-points of its own for the field's response): 82 s on 4 vCPUs (Intel Xeon Platinum 8259CL).", "pydefect, finite-size charge corrections, 19 runs: 2 to 3 s each on 4 vCPUs (AMD EPYC), summing to 44 s.", "Its runs, timed or not, include those on the perfect crystal, and the semilocal search for the defect's structures."]}}